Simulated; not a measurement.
{"material": "LaIr₅ on ZnO(10-10)", "family": "contacts to zinc oxide and gallium oxide", "design": {"semiconductor": "ZnO", "face": "(10-10)", "contact": "LaIr5"}, "name": "LaIr₅ on ZnO(10-10)", "semiconductor": "ZnO", "semiconductor_face": "(10-10)", "contact": "LaIr5", "contact_structure": "relaxed from COD 1523280", "contact_space_group": "P6/mmm", "spin": "none, so any magnetic order is left out", "terminating_element": null, "segregated_element": null, "method": "Periodic cells of alternating semiconductor and contact, each with two interfaces and its own orientation of the contact, which takes the strain. The learned potential PET-MAD chose each cell's endings and arrangement. Our DFT code then relaxed all but the semiconductor's middle in r²SCAN (PAW, 480 eV). A barrier joins r²SCAN's Fermi level to the bulk's HSE06 band edges through the electrostatic potential in that middle, with spin–orbit coupling in the valence edge. It and the interface energy are means of the cell's two interfaces. The interface energy is against the bulk semiconductor and the strained contact, whose strain energy is the learned potential's, at the chemical potentials given, which are in the middle of any range that is left free, and against the pure element for any added atoms. That with no reservoir has each cell at the potentials that favour it least, of those that the two crystals allow. A relaxation has settled once its forces are under 0.12 eV/Å and the next step promises under 0.03 eV, or once they are under 0.35 eV/Å and two steps have gained under 0.03 eV.", "check_against_measurements": {"summary": "This method failed its comparison with measurements on such contacts. Against published electron barriers of 28 contacts on ZnO and β-Ga₂O₃, it was 0.57 eV off (root mean square), and 0.28 eV too low on average. The difference between two contacts was 0.75 eV off, which is worse than the 0.25 eV of predicting none, as it makes barriers vary with the metal far more than measured ones do. Compounds and interface energies are unchecked. That comparison came before the search was made to favour stoichiometric faces, and a rerun of most of its cases was still worse than predicting none. The calculated gaps of ZnO and β-Ga₂O₃ are only 2.50 and 4.19 eV, against a measured 3.35 (as quoted in Allen's thesis, University of Canterbury, 2008) and 4.88 (as quoted by Mock et al., Physical Review B 96, 245205, 2017), so hole barriers are probably too low. So these values are this method's, and aren't known to be a real contact's.", "properties": {}}, "notes": ["every interface is clean and at 0 K; the search lets the outer 3 to 4 Å of each crystal mix, which for a reactive metal can take up most or all of the contact, as that may be only 11 Å thick", "the search is short and can miss the lowest arrangement, and the barriers have no image lowering or band bending", "the k-mesh is shifted to leave out the zone's centre, so states at a band's very edge aren't sampled; a negative barrier means that the Fermi level lies in the band, and its size is rough", "VASP supplied the band edges' small steps from the k-mesh to the true extrema, and the spin–orbit shift", "in choosing the cells, any more or less O than a stoichiometric face has was priced at whichever end of the semiconductor's range of chemical potentials favours it least"], "caution": "Some of these results are doubtful; see the notes after them.", "electron_barrier_eV": -0.13, "hole_barrier_eV": 2.63, "hse06_band_gap_eV": 2.5, "interface_energy_J_per_m2": -1.37, "interface_energy_with_no_reservoir_J_per_m2": -0.26, "values_are": "means over the cells", "cells_without_a_result": 0, "barrier_standard_error_eV": 0.27, "barrier_standard_error_is": "from the 0.27 eV by which such a contact's cells usually scatter", "chemical_potentials_against_the_elements_eV": {"Zn": -1.64, "O": -1.64, "La": -0.94, "Ir": -0.19}, "cells": [{"contact_face": "(0001)", "contact_strains_percent": [4.8, -2.4], "area_angstrom2": 50.8, "formula": "Ir31La12O44Zn43", "electron_barrier_eV": -0.13, "hole_barrier_eV": 2.63, "interface_energy_J_per_m2": -1.37, "rough_electron_barriers_at_the_semiconductors_upper_and_lower_faces_from_the_field_in_its_middle_eV": [-0.32, 0.05], "k_mesh": [6, 4, 1], "largest_force_eV_per_angstrom": 0.044, "relaxation_settled": true, "thickest_mixed_layer_angstrom": 1.4, "contact_atoms": 43, "contact_atoms_over_3.6_angstrom_from_the_semiconductors": 25, "structure_from_the_learned_potential": {"lattice_angstrom": [[0.0, 5.226, 0.0], [-9.716, 0.0, 0.0], [2.724, -1.577, 36.762]], "species": ["Ir", "Ir", "Ir", "Ir", "Ir", "Ir", "La", "La", "Ir", "Ir", "Ir", "Ir", "Zn", "Zn", "Zn", "La", "La", "O", "O", "O", "O", "O", "O", "Zn", "Zn", "Zn", "Zn", "Zn", "O", "O", "Zn", "O", "O", "O", "O", "Zn", "Zn", "Zn", "Zn", "O", "Zn", "O", "Zn", "O", "Zn", "O", "Zn", "O", "Zn", "O", "Zn", "O", "Zn", "O", "Zn", "O", "Zn", "O", "Zn", "O", "Zn", "O", "Zn", "O", "Zn", "O", "Zn", "O", "Zn", "O", "Zn", "O", "Zn", "O", "Zn", "O", "Zn", "O", "Zn", "O", "Zn", "O", "Zn", "O", "Zn", "O", "Zn", "Zn", "Zn", "O", "O", "O", "O", "Zn", "Zn", "O", "O", "Zn", "O", "O", "La", "La", "Zn", "Ir", "La", "La", "Ir", "Ir", "Ir", "Ir", "Ir", "Ir", "Ir", "Ir", "Ir", "Ir", "La", "La", "Ir", "Ir", "Ir", "Ir", "Ir", "Ir", "Ir", "Ir", "Ir", "Ir", "La", "La"], "cartesian_positions_angstrom": [[-1.092, 4.035, -15.78], [-5.969, 1.306, -15.746], [-3.522, 0.066, -15.919], [-8.399, 2.664, -15.422], [-8.364, 0.053, -15.814], [-3.546, 2.681, -15.476], [-5.994, 3.683, -14.046], [-1.101, 1.689, -14.006], [-2.582, 4.421, -13.563], [-4.458, 0.926, -13.568], [-9.442, 4.45, -13.485], [-7.378, 0.886, -13.368], [-3.588, 2.708, -12.072], [-8.362, 2.69, -12.019], [-8.139, 0.132, -10.813], [-1.486, 4.999, -10.756], [-5.08, 0.134, -10.773], [-4.814, 2.945, -10.378], [-1.626, 2.773, -10.278], [-8.112, 3.377, -10.226], [-9.546, 0.562, -9.402], [-3.276, 0.452, -9.35], [-6.702, 0.687, -9.346], [-6.54, 2.655, -9.319], [-9.637, 2.514, -9.275], [-3.231, 2.453, -9.198], [-9.671, 5.197, -7.497], [-6.527, 5.242, -7.482], [-6.47, 3.26, -7.481], [-9.712, 3.218, -7.47], [-3.248, 5.16, -7.42], [-3.241, 3.183, -7.427], [-1.6, 0.592, -6.582], [-4.88, 0.609, -6.568], [-8.11, 0.64, -6.524], [-8.085, 2.614, -6.514], [-4.887, 2.589, -6.506], [-1.593, 2.572, -6.507], [-4.862, 0.007, -4.662], [-4.859, 3.251, -4.672], [-1.616, 0.005, -4.668], [-1.619, 3.247, -4.676], [-8.098, 0.007, -4.649], [-8.095, 3.255, -4.671], [-6.478, 2.62, -3.74], [-6.478, 0.64, -3.74], [-3.239, 2.62, -3.74], [-3.239, 0.64, -3.74], [0.0, 2.62, -3.74], [0.0, 0.64, -3.74], [-3.239, 0.008, -1.87], [-3.239, 3.253, -1.87], [0.0, 0.008, -1.87], [0.0, 3.253, -1.87], [-6.478, 0.008, -1.87], [-6.478, 3.253, -1.87], [-4.858, 2.62, -0.935], [-4.858, 0.64, -0.935], [-1.619, 2.62, -0.935], [-1.619, 0.64, -0.935], [-8.097, 2.62, -0.935], [-8.097, 0.64, -0.935], [-1.619, 0.008, 0.935], [-1.619, 3.253, 0.935], [-8.097, 0.008, 0.935], [-8.097, 3.253, 0.935], [-4.858, 0.008, 0.935], [-4.858, 3.253, 0.935], [-3.239, 2.62, 1.87], [-3.239, 0.64, 1.87], [0.0, 2.62, 1.87], [0.0, 0.64, 1.87], [-6.478, 2.62, 1.87], [-6.478, 0.64, 1.87], [0.0, 0.008, 3.74], [0.0, 3.253, 3.74], [-6.478, 0.008, 3.74], [-6.478, 3.253, 3.74], [-3.239, 0.008, 3.74], [-3.239, 3.253, 3.74], [-1.603, 2.669, 4.704], [-1.63, 0.686, 4.636], [-8.112, 2.585, 4.683], [-8.098, 0.592, 4.733], [-4.866, 2.658, 4.658], [-4.843, 0.686, 4.61], [-1.596, 5.19, 6.378], [-4.778, 5.222, 6.371], [-8.086, 5.135, 6.61], [-8.21, 3.148, 6.582], [-4.866, 3.254, 6.585], [-1.575, 3.223, 6.657], [-6.36, 0.607, 7.378], [-6.557, 2.549, 7.439], [-3.239, 2.565, 7.472], [-0.063, 0.461, 7.531], [-3.213, 0.579, 7.603], [-9.645, 2.467, 7.804], [-6.848, 3.625, 9.1], [-3.275, 3.479, 9.253], [-1.46, 4.917, 9.3], [-5.127, 5.061, 9.328], [-9.664, 2.339, 10.446], [-6.666, 2.206, 10.558], [-8.047, 4.9, 11.043], [-3.307, 2.423, 11.342], [-0.805, 1.1, 12.657], [-5.75, 1.076, 12.788], [-0.799, 3.771, 12.372], [-5.651, 3.73, 12.467], [-3.234, 5.026, 12.715], [-8.111, 2.339, 12.794], [-0.123, 2.647, 14.663], [-4.887, 4.738, 14.733], [-6.39, 2.653, 14.763], [-1.558, 4.78, 14.684], [-8.11, 5.117, 14.851], [-3.237, 2.254, 14.98], [-0.765, 1.076, 16.618], [-5.636, 3.682, 17.1], [-5.706, 1.057, 16.662], [-0.819, 3.694, 17.046], [-8.094, 2.393, 16.835], [-3.238, 5.01, 16.911], [-0.041, 2.112, 18.961], [-4.931, 5.284, 19.016], [-6.409, 2.12, 19.006], [-1.548, 5.296, 18.963], [-8.089, 4.843, 18.862], [-3.226, 2.555, 18.907]]}, "structure_relaxed_in_r2scan": {"lattice_angstrom": [[0.0, 5.226, 0.0], [-9.716, 0.0, 0.0], [2.834, -1.574, 36.85]], "species": ["Ir", "Ir", "Ir", "Ir", "Ir", "Ir", "La", "La", "Ir", "Ir", "Ir", "Ir", "Zn", "Zn", "Zn", "La", "La", "O", "O", "O", "O", "O", "O", "Zn", "Zn", "Zn", "Zn", "Zn", "O", "O", "Zn", "O", "O", "O", "O", "Zn", "Zn", "Zn", "Zn", "O", "Zn", "O", "Zn", "O", "Zn", "O", "Zn", "O", "Zn", "O", "Zn", "O", "Zn", "O", "Zn", "O", "Zn", "O", "Zn", "O", "Zn", "O", "Zn", "O", "Zn", "O", "Zn", "O", "Zn", "O", "Zn", "O", "Zn", "O", "Zn", "O", "Zn", "O", "Zn", "O", "Zn", "O", "Zn", "O", "Zn", "O", "Zn", "Zn", "Zn", "O", "O", "O", "O", "Zn", "Zn", "O", "O", "Zn", "O", "O", "La", "La", "Zn", "Ir", "La", "La", "Ir", "Ir", "Ir", "Ir", "Ir", "Ir", "Ir", "Ir", "Ir", "Ir", "La", "La", "Ir", "Ir", "Ir", "Ir", "Ir", "Ir", "Ir", "Ir", "Ir", "Ir", "La", "La"], "cartesian_positions_angstrom": [[-1.182, 4.077, -15.898], [-6.058, 1.239, -15.735], [-3.576, 0.061, -15.94], [-8.407, 2.658, -15.523], [-8.458, 0.04, -15.8], [-3.634, 2.682, -15.589], [-6.045, 3.708, -14.077], [-1.157, 1.664, -14.094], [-2.599, 4.412, -13.635], [-4.502, 0.927, -13.611], [-9.582, 4.372, -13.589], [-7.515, 0.822, -13.366], [-3.618, 2.725, -12.147], [-8.394, 2.74, -12.076], [-8.104, 0.206, -10.824], [-1.464, 5.026, -10.746], [-5.068, 0.171, -10.774], [-4.807, 2.997, -10.358], [-1.602, 2.854, -10.203], [-8.107, 3.438, -10.247], [-9.528, 0.616, -9.398], [-3.265, 0.504, -9.337], [-6.682, 0.743, -9.332], [-6.542, 2.705, -9.35], [-9.6, 2.567, -9.282], [-3.237, 2.498, -9.219], [-9.655, 5.226, -7.521], [-6.519, 5.267, -7.503], [-6.464, 3.287, -7.477], [-9.697, 3.25, -7.448], [-3.24, 5.186, -7.439], [-3.238, 3.209, -7.42], [-1.587, 0.61, -6.578], [-4.872, 0.628, -6.559], [-8.099, 0.658, -6.516], [-8.071, 2.632, -6.521], [-4.882, 2.608, -6.518], [-1.588, 2.592, -6.522], [-4.863, 0.01, -4.674], [-4.86, 3.255, -4.665], [-1.614, 0.008, -4.683], [-1.618, 3.251, -4.67], [-8.098, 0.009, -4.66], [-8.094, 3.258, -4.661], [-6.478, 2.62, -3.74], [-6.478, 0.64, -3.74], [-3.239, 2.62, -3.74], [-3.239, 0.64, -3.74], [0.0, 2.62, -3.74], [0.0, 0.64, -3.74], [-3.239, 0.008, -1.87], [-3.239, 3.253, -1.87], [0.0, 0.008, -1.87], [0.0, 3.253, -1.87], [-6.478, 0.008, -1.87], [-6.478, 3.253, -1.87], [-4.858, 2.62, -0.935], [-4.858, 0.64, -0.935], [-1.619, 2.62, -0.935], [-1.619, 0.64, -0.935], [-8.097, 2.62, -0.935], [-8.097, 0.64, -0.935], [-1.619, 0.008, 0.935], [-1.619, 3.253, 0.935], [-8.097, 0.008, 0.935], [-8.097, 3.253, 0.935], [-4.858, 0.008, 0.935], [-4.858, 3.253, 0.935], [-3.239, 2.62, 1.87], [-3.239, 0.64, 1.87], [0.0, 2.62, 1.87], [0.0, 0.64, 1.87], [-6.478, 2.62, 1.87], [-6.478, 0.64, 1.87], [0.0, 0.008, 3.74], [0.0, 3.253, 3.74], [-6.478, 0.008, 3.74], [-6.478, 3.253, 3.74], [-3.239, 0.008, 3.74], [-3.239, 3.253, 3.74], [-1.598, 2.667, 4.714], [-1.631, 0.684, 4.627], [-8.114, 2.587, 4.706], [-8.099, 0.596, 4.728], [-4.868, 2.664, 4.676], [-4.841, 0.689, 4.605], [-1.615, 5.211, 6.391], [-4.794, 5.258, 6.39], [-8.088, 5.164, 6.65], [-8.214, 3.174, 6.578], [-4.877, 3.286, 6.574], [-1.579, 3.242, 6.625], [-6.369, 0.667, 7.384], [-6.567, 2.603, 7.484], [-3.241, 2.597, 7.459], [-0.081, 0.494, 7.521], [-3.219, 0.619, 7.591], [-9.655, 2.487, 7.815], [-6.878, 3.718, 9.093], [-3.224, 3.501, 9.209], [-1.454, 4.923, 9.326], [-5.122, 5.101, 9.355], [-9.584, 2.348, 10.469], [-6.574, 2.277, 10.534], [-8.048, 4.919, 11.1], [-3.3, 2.387, 11.291], [-0.784, 1.046, 12.619], [-5.704, 1.032, 12.762], [-0.845, 3.688, 12.427], [-5.66, 3.682, 12.534], [-3.248, 4.996, 12.728], [-8.086, 2.297, 12.786], [-0.104, 2.612, 14.683], [-4.879, 4.698, 14.763], [-6.343, 2.588, 14.778], [-1.537, 4.748, 14.69], [-8.068, 5.058, 14.915], [-3.219, 2.229, 15.026], [-0.731, 1.029, 16.684], [-5.621, 3.647, 17.078], [-5.672, 1.013, 16.731], [-0.809, 3.658, 17.013], [-8.068, 2.345, 16.871], [-3.219, 4.941, 16.93], [-0.057, 2.101, 18.968], [-4.897, 5.24, 19.042], [-6.342, 2.091, 19.033], [-1.552, 5.269, 18.992], [-8.066, 4.866, 18.832], [-3.212, 2.502, 18.954]]}}], "notes_on_the_results": {"notes": ["at electron barriers under 0.37 eV the Fermi level is inside r²SCAN's own conduction band, whose electrons may hold the barrier up", "a negative interface energy may mean that the two crystals gain by reacting, or may come from where a free chemical potential was put in its range. The barrier is that of the arrangements found, and another search could give a different one", "the search could add or remove atoms at the chemical potentials given, as if from a reservoir, and the interface energy includes what that gained; had the two crystals been their only source, with pure elements left over, the same cells would give −0.26 J/m², or less if those elements reacted in turn"]}, "run_times": ["structure search with the learned potential PET-MAD, 3 runs (130 to 192 atoms): 684 to 881 s each on 16 vCPUs (AMD EPYC).", "r²SCAN relaxation in our DFT code (130 atoms): 520 s on 16 vCPUs (AMD EPYC).", "r²SCAN single point in our DFT code (130 atoms): 2,086 s on 16 vCPUs (Intel Xeon)."]}